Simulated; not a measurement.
{"formula": "ScV2O6", "space_group": "Cm", "property": "infrared spectrum", "method": {"name": "r²SCAN+U (U = 1 eV on V), from the harmonic vibrations at Γ and the Born charges, with those charges from Berry phases, and with the electronic permittivity in HSE06", "program": "dft", "known_error": "In our tests of r²SCAN on 200 measured infrared and Raman lines of 41 crystals, half of the frequencies were within 1.6% and nine in ten within 7%, soft ones worst, but no intensity was compared with a measurement; none of those tests was on a magnet."}, "notes": ["In our tests HSE06's electronic permittivity was 5% below the measured one in MnO, and 7 to 25% below PBEsol+U's in four oxides.", "By symmetry, the optical modes are 16A′ + 8A″, seen in both Raman and infrared spectra.", "Only a few kinds of bond are examined in naming a mode's motion, so it may also stretch others.", "The magnetic order has less symmetry than the atoms, and the modes are averaged over its domains, so any splitting that it causes is left out.", "The lines are at their harmonic, transverse frequencies. Stability away from Γ wasn't calculated. Intensities are areas, averaged over directions and for a mole of the formula as it's written. A relative one has the largest as 100. Brackets give the direction of the field that is absorbed. Only the main shares of the kinetic energy are given.", "The remaining notes are on the crystal's structure and ground state.", "r²SCAN+U can choose the wrong magnetic order, or give one to a crystal that really has none.", "A U can give moments to a compound with one d electron that really has none, as it does the metal SrVO₃, and VO₂, whose ions really pair."], "values": {"infrared_active_lines": 24, "strongest_line_cm-1": 488, "its_intensity_km_per_mol": 3546, "total_intensity_km_per_mol": 14076, "highest_polar_longitudinal_frequency_cm-1": 974, "lines": [{"frequency_cm-1": 55, "symmetry": "A″ (∥ b)", "relative_intensity": 26, "raman_active": true, "kinetic_energy": "V 82%"}, {"frequency_cm-1": 148, "symmetry": "A″ (∥ b)", "relative_intensity": 35, "raman_active": true, "kinetic_energy": "O 49%, Sc 45%"}, {"frequency_cm-1": 164, "symmetry": "A′ (⊥ b)", "relative_intensity": 8, "raman_active": true, "kinetic_energy": "Sc 52%, O 31%, V 17%"}, {"frequency_cm-1": 180, "symmetry": "A′ (⊥ b)", "relative_intensity": 11, "raman_active": true, "kinetic_energy": "O 59%, V 30%"}, {"frequency_cm-1": 209, "symmetry": "A′ (⊥ b)", "relative_intensity": 11, "raman_active": true, "kinetic_energy": "O 65%, V 21%"}, {"frequency_cm-1": 219, "symmetry": "A″ (∥ b)", "relative_intensity": 0, "raman_active": true, "kinetic_energy": "O 78%, V 16%"}, {"frequency_cm-1": 242, "symmetry": "A′ (⊥ b)", "relative_intensity": 8, "raman_active": true, "kinetic_energy": "O 75%, V 18%"}, {"frequency_cm-1": 258, "symmetry": "A″ (∥ b)", "relative_intensity": 7, "raman_active": true, "kinetic_energy": "O 74%, V 20%"}, {"frequency_cm-1": 280, "symmetry": "A′ (⊥ b)", "relative_intensity": 10, "raman_active": true, "kinetic_energy": "O 71%, V 16%"}, {"frequency_cm-1": 307, "symmetry": "A″ (∥ b)", "relative_intensity": 3, "raman_active": true, "kinetic_energy": "O 84%, V 15%"}, {"frequency_cm-1": 317, "symmetry": "A′ (⊥ b)", "relative_intensity": 5, "raman_active": true, "kinetic_energy": "O 57%, V 22%, Sc 21%"}, {"frequency_cm-1": 363, "symmetry": "A′ (⊥ b)", "relative_intensity": 4, "raman_active": true, "kinetic_energy": "O 68%, V 30%"}, {"frequency_cm-1": 380, "symmetry": "A′ (⊥ b)", "relative_intensity": 7, "raman_active": true, "kinetic_energy": "O 50%, Sc 26%, V 24%"}, {"frequency_cm-1": 401, "symmetry": "A′ (⊥ b)", "relative_intensity": 15, "raman_active": true, "kinetic_energy": "O 81%"}, {"frequency_cm-1": 471, "symmetry": "A′ (⊥ b)", "relative_intensity": 3, "raman_active": true, "kinetic_energy": "O 60%, V 33%"}, {"frequency_cm-1": 488, "symmetry": "A″ (∥ b)", "relative_intensity": 100, "raman_active": true, "kinetic_energy": "O 86%", "motion": "stretches V–O"}, {"frequency_cm-1": 495, "symmetry": "A′ (⊥ b)", "relative_intensity": 0, "raman_active": true, "kinetic_energy": "O 89%"}, {"frequency_cm-1": 511, "symmetry": "A′ (⊥ b)", "relative_intensity": 11, "raman_active": true, "kinetic_energy": "O 82%, V 17%"}, {"frequency_cm-1": 523, "symmetry": "A″ (∥ b)", "relative_intensity": 9, "raman_active": true, "kinetic_energy": "O 89%"}, {"frequency_cm-1": 618, "symmetry": "A′ (⊥ b)", "relative_intensity": 45, "raman_active": true, "kinetic_energy": "O 87%", "motion": "stretches V–O"}, {"frequency_cm-1": 700, "symmetry": "A′ (⊥ b)", "relative_intensity": 30, "raman_active": true, "kinetic_energy": "O 80%, V 19%", "motion": "stretches V–O"}, {"frequency_cm-1": 707, "symmetry": "A″ (∥ b)", "relative_intensity": 1, "raman_active": true, "kinetic_energy": "O 95%", "motion": "stretches V–O"}, {"frequency_cm-1": 835, "symmetry": "A′ (⊥ b)", "relative_intensity": 30, "raman_active": true, "kinetic_energy": "O 83%, V 17%", "motion": "stretches V–O"}, {"frequency_cm-1": 896, "symmetry": "A′ (⊥ b)", "relative_intensity": 17, "raman_active": true, "kinetic_energy": "O 83%, V 17%", "motion": "stretches V–O"}]}, "structure": {"cell": {"a": 9.473, "b": 3.617, "c": 6.552, "beta": 115.88}, "sites": [["Sc", "2a", 0, 0, 0], ["V", "2a", 0.1463, 0, 0.6026], ["V", "2a", 0.7835, 0, 0.3406], ["O", "2a", 0.2289, 0, 0.3635], ["O", "2a", 0.304, 0, 0.8501], ["O", "2a", 0.6087, 0, 0.0609], ["O", "2a", 0.6545, 0, 0.5391], ["O", "2a", 0.9271, 0, 0.2522], ["O", "2a", 0.9847, 0, 0.6646]], "relaxed_in": "r²SCAN+U (U = 1 eV on V)", "starting_structure": "a calculated one from the Alexandria database"}, "ground_state": {"method": "r²SCAN+U", "program": "dft", "energy_above_hull_meV_per_atom": 54, "magnetic_order": "antiferromagnetic"}, "notes_on_the_results": {"notes": ["The Born charges, as means over directions and each element's atoms, are 4.43 for Sc, 5.23 for V and −2.48 for O. A line's dipole needn't follow from the mean Born charges, since their principal values run from 3.38 to 8.01 for V and from −6.35 to −0.75 for O."]}, "run_times": {"this_property": ["r²SCAN+U finite-difference Γ-point phonons with their ground state, 2 runs (18 atoms, spin-polarised): 18 min (120 k-points) and 70 min (480 k-points) on 16 vCPUs (Intel Xeon).", "r²SCAN+U single point with Berry-phase polarisation, 55 runs (18 atoms, 240 k-points, spin-polarised): 34 s to 1.9 min each on 16 vCPUs, summing to 59 min.", "HSE06 single point (18 atoms, 48 k-points, spin-polarised): 15 min on 16 vCPUs (Intel Xeon).", "HSE06 DFPT permittivity and Born charges with their ground state (18 atoms, 48 k-points, further k-points of its own for the field's response, spin-polarised): 4.2 min on 32 vCPUs (AMD EPYC).", "Together these used 45 vCPU-hours."]}}